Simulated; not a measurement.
{"material": "amorphous Ge₄₀As₂₁Te₃₉", "nominal_atomic_percent": {"As": 21.0, "Ge": 40.0, "Te": 39.0}, "how_its_cells_were_made": "A learned potential (a NEP) cooled 6 melts of about 100 atoms (starting temperature 1200 K) at 0.7 K/ps, under 0.3 GPa, and another, PET-MAD, annealed them. VASP, in r²SCAN+rVV10 without spin, then relaxed each glass's atoms and volume at 0 K. The melts were cooled under a load, which was chosen to bring six trial glasses near their measured densities. So fast a quench leaves more disorder than a real glass has, and the composition may really crystallise or unmix.", "cell": "Number 1 of 6. One cell's values scatter about the glass's.", "atoms_in_the_cell": {"As": 20, "Ge": 39, "Te": 38}, "structure": {"method": "A learned potential's quench, last relaxed in r²SCAN+rVV10 by our DFT code.", "cubic_cell_side_angstrom": 14.131, "positions_angstrom": {"As": [[11.44, 2.35, 4.55], [7.74, 4.45, 3.94], [9.33, 1.13, 4.07], [2.58, 10.64, 4.05], [7.36, 11.25, 9.38], [8.62, 5.83, 2.0], [2.06, 11.24, 11.27], [8.44, 1.69, 1.78], [9.81, 6.17, 10.09], [9.88, 0.12, 0.55], [3.24, 10.13, 9.36], [2.17, 7.96, 2.12], [8.66, 11.68, 2.59], [10.6, 6.44, 3.34], [3.44, 1.31, 10.61], [8.95, 11.04, 12.87], [9.84, 10.3, 0.94], [11.42, 6.33, 8.21], [13.17, 11.96, 13.23], [2.88, 4.44, 8.69]], "Ge": [[0.38, 9.94, 12.61], [2.48, 4.0, 11.26], [13.76, 6.3, 10.07], [9.71, 3.75, 1.17], [12.97, 8.39, 11.33], [1.93, 4.35, 4.88], [3.33, 6.81, 8.03], [10.95, 1.4, 12.81], [0.33, 9.87, 4.64], [0.87, 7.6, 5.51], [7.99, 13.26, 13.5], [2.0, 9.74, 0.48], [11.1, 11.78, 11.88], [8.87, 8.42, 11.15], [4.73, 13.5, 11.38], [13.07, 2.8, 13.1], [4.95, 11.89, 9.48], [4.77, 6.9, 12.41], [2.93, 1.11, 8.17], [11.52, 5.09, 11.68], [9.25, 7.82, 4.87], [1.95, 12.39, 5.77], [3.89, 12.84, 13.67], [10.07, 4.47, 4.77], [1.74, 2.78, 2.84], [6.28, 2.82, 13.45], [7.81, 12.21, 7.13], [1.14, 0.69, 11.25], [14.1, 6.71, 1.6], [6.68, 9.72, 0.35], [4.52, 8.05, 10.02], [3.48, 6.35, 0.65], [10.27, 12.92, 4.0], [7.51, 2.17, 5.68], [10.14, 4.46, 7.22], [12.13, 11.28, 1.23], [0.42, 1.25, 7.54], [4.21, 2.66, 2.54], [7.98, 9.76, 3.93]], "Te": [[0.54, 0.77, 13.81], [9.38, 3.64, 12.65], [4.36, 3.0, 6.86], [7.01, 0.71, 11.61], [11.2, 2.08, 7.24], [5.35, 4.96, 1.96], [10.38, 12.11, 6.51], [11.35, 7.36, 13.18], [5.36, 1.11, 4.43], [1.23, 0.57, 4.85], [8.18, 4.42, 8.97], [7.39, 7.24, 13.11], [1.73, 6.65, 11.78], [7.21, 6.36, 5.64], [10.75, 8.53, 6.88], [0.68, 4.01, 7.27], [3.38, 6.67, 5.18], [4.04, 1.63, 0.09], [11.58, 10.16, 9.9], [13.74, 2.51, 10.24], [5.25, 4.39, 11.35], [2.0, 12.03, 1.91], [12.64, 13.18, 2.97], [6.08, 12.73, 1.07], [12.22, 3.46, 1.67], [7.01, 8.67, 8.96], [4.17, 13.11, 7.16], [1.56, 4.48, 0.72], [4.25, 9.9, 13.22], [6.25, 10.97, 5.44], [0.85, 7.91, 8.15], [13.74, 5.71, 4.21], [13.95, 11.29, 6.81], [6.0, 8.62, 2.67], [7.34, 0.53, 7.85], [10.66, 14.03, 10.65], [0.34, 12.71, 9.92], [12.74, 9.21, 2.79]]}}, "density": {"method": "The volume that VASP's r²SCAN+rVV10 gave after the learned potential's quench.", "known_error": "It was about 4% under the measured density in 32 chalcogenide glasses and films.", "g_per_cm3": 5.4}, "thermal_conductivity": {"method": "Calculated by the harmonic theory of Allen and Feldman, in r²SCAN+rVV10 without spin, by our plane-wave PAW DFT code. That relaxed the cell's atoms again at its volume, to 0.003 eV/Å, and found its force constants by perturbation theory, at 300 eV and Γ. They were interpolated to 4×4×4 wavevectors. The long-ranged forces of the Born charges are left out in this cell, where the filled and empty levels at that k-point, which may be a defect's, lie within 0.5 eV, and the levels there are smeared by 0.05 eV. A mode's diffusivity sums its couplings to the others by the heat flux, and we gave that sum's delta function a Gaussian's standard deviation of 0.38 meV, which is four spacings of the lower half of the modes. The modes have Bose–Einstein statistics, and the structure is frozen at every temperature. Anharmonicity, the long free paths of sound waves, any electrons' heat and a film's interfaces are left out.", "known_error": "It usually reads low, and it failed its check on changes. For about 35 chalcogenide glasses and films at room temperature, it gave a median of about 0.75 of the measured value, and 0.6 to 1.15 for eight in ten. Most bulk selenides read about 0.7, as did Ge₂Sb₂Te₅, the best-measured film, while one laboratory's films and two Te-rich glasses mostly read high. It followed the changes among bulk Ge–Ga–Se glasses, but among like tellurides it did worse than assuming none. Other temperatures are unchecked, and many such glasses soften or crystallise below 600 K.", "cautions": ["Some of these results are doubtful; see the notes after them."], "at_300_k_w_per_m_k": 0.179, "along_x_y_and_z_at_300_k_w_per_m_k": [0.15, 0.18, 0.206], "by_temperature_w_per_m_k": {"100 K": 0.164, "150 K": 0.173, "200 K": 0.176, "250 K": 0.178, "300 K": 0.179, "400 K": 0.18, "500 K": 0.18, "600 K": 0.181}, "notes_on_the_results": {"cautions": ["In this cell, some interpolated modes away from Γ are imaginary, and are left out."]}}, "run_times": ["r²SCAN+rVV10 relaxation, perturbation theory and Allen–Feldman sums in our DFT code (97 atoms): 829 s on 16 vCPUs (AMD EPYC)."]}